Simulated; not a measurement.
{"formula": "Hf2Pt9Au", "space_group": "P4/mmm", "property": "optical response and colour of a metal", "method": {"name": "r²SCAN", "program": "dft", "known_error": "In our tests on 21 metals, its reflectance near 633 nm missed the measured one by 4 percentage points in the median, but by 19 to 28 in copper, TiN and AuAl₂, and in an earlier test by 38 in VN."}, "notes": ["The spectrum is that of independent particles, without local fields or spin–orbit coupling. The free electrons' damping isn't calculated, but taken as 0.1 eV. The transitions between bands are smeared by 0.1 eV, and their lifetimes, which would smooth peaks and dips, are left out.", "A reflectance is a flat surface's at normal incidence, and the colour is that of its mirror reflection in daylight. They and ε are means over polarisations. The film is free-standing and has that mean ε, and the sunlight is AM1.5G. The sphere is far smaller than the wavelength, and a value for a range is a mean over photon energy.", "The lowest plasmon is taken as the first energy at which ε₁ rises through zero with an ε₂ under 2, or under 5 if that zero is sharp."], "values": {"unscreened_plasma_energy_of_free_electrons_eV": 4.34, "least_unscreened_plasma_energy_over_polarisations_eV": 3.37, "polarisation_of_plasmon_and_onset": "across c", "lowest_plasmon_eV": null, "interband_onset_eV": null, "reflectance_percent": {"450 nm": 57, "550 nm": 64, "633 nm": 60, "650 nm": 59}, "permittivity_at_633_nm": {"ε1": 9.5, "ε2": 36}, "interband_ε2": {"0.5 eV": 55, "0.75 eV": 34, "1 eV": 29, "1.25 eV": 24, "1.5 eV": 27, "2 eV": 37, "3 eV": 16, "5 eV": 10}, "colour_CIELAB": {"L*": 84, "a*": -5, "b*": 4, "C*": 7}, "sunlight_absorbed_by_an_opaque_piece_percent": 40, "daylight_through_a_10_nm_film_percent": 11, "width_of_hyperbolic_range_eV": 0.0, "absorption_of_a_small_sphere_in_water_um2_per_um3": {"400 to 700 nm": 11, "700 to 1350 nm": 4.2}, "mean_interband_ε2_from_800_to_2500_nm": 31}, "structure": {"cell": {"a": 3.985, "c": 12.095}, "sites": [["Hf", "2g", 0, 0, 0.3294], ["Pt", "1c", 0.5, 0.5, 0], ["Pt", "2e", 0, 0.5, 0.5], ["Pt", "2h", 0.5, 0.5, 0.3359], ["Pt", "4i", 0, 0.5, 0.1718], ["Au", "1a", 0, 0, 0]], "relaxed_in": "r²SCAN", "starting_structure": "a calculated one from the Alexandria database"}, "ground_state": {"method": "r²SCAN", "program": "dft", "energy_above_hull_meV_per_atom": 11, "magnetic_order": "none"}, "notes_on_the_results": {"notes": ["The free electrons' plasma energy is 4.34 eV (4.8 across c and 3.4 along c). The plasmon is given for light polarised across c, where the crystal conducts best. That polarisation's ε₁ first rises through zero at 1.13 eV, but with an ε₂ of 24 that is too damped to count as a plasmon. That polarisation has no plasmon up to 24 eV.", "Up to 8 eV, the mean ε₂ of the transitions between bands has a local peak of 38 at 2.1 eV. For light polarised across c, the ε₂ of the transitions between bands is already over 1 at 0.3 eV, the lowest energy that is looked at, so no onset is given.", "At 633 nm, depending on the polarisation, it reflects 59% across c and 62% along c, a contrast of 3 points.", "The absorption of a small sphere of it in water has no strong, clear peak between 0.5 and 5 eV, but rises to 53 μm² per μm³ by 5 eV. The sphere's plasmon needs ε₁ near −3.5 and a small ε₂.", "From 0.56 eV to 1.12 eV, ε₁ is negative for one polarisation and positive for another, and that is the widest of several such stretches. But to count as hyperbolic it has to be larger in size than ε₂ in both, and no such range is 0.05 eV wide. Within that stretch it comes nearest at 0.88 eV, where ε is −18 + 29i across c and 16 + 40i along c."]}, "run_times": {"this_property": ["r²SCAN single point with independent-particle optics (12 atoms, 324 k-points, 162-point k-mesh for the optics, 231 bands, k·p interpolation between the k-points): 2.9 min on 4 vCPUs (AMD EPYC)."]}}